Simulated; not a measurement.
{"formula": "Lu2MnS4", "space_group": "Fd-3m", "property": "lattice thermal conductivity", "of": {"temperature_K": 600}, "method": {"name": "the phonons' Boltzmann equation with three-phonon, four-phonon and isotope scattering but none by spins, and wave-like tunnelling between branches, on forces from r²SCAN", "program": "The DFT code, phono3py 4.13 and FourPhonon 1.3, with our own scripts for the force constants", "known_error": "In our test of r²SCAN near 300 K on 44 crystals that are bonded in three dimensions, it lay typically 13% above single crystals' measured values and 50% above polycrystals', and one in ten was off by a factor of 2. None of those was a metal or a magnet, or held hydrogen."}, "notes": ["The conductivity is a mean over directions, for the perfect lattice as it is at 0 K, whether or not that survives to this temperature.", "The force constants were fitted to the forces in 22 randomly displaced supercells, with Born charges found by perturbation theory with PBEsol+U, on the crystal as relaxed in that, with a U of 3.9 eV on Mn.", "The strongest bonds set the cubic forces' share, which says little of a loosely held atom.", "The carriers' medians are weighted by the heat that each mode carries, and that of the free path needn't be the product of the other two. These medians follow whichever modes still carry the heat, so more scattering can raise them.", "Branches are counted from the lowest at each wavevector.", "The phonons' mesh has 729 wavevectors, and a listed mode's share of the heat is that of all its equivalent wavevectors together. The modes nearest Γ also stand for the longer waves that the mesh misses, so their shares, and those of the lowest frequencies, depend on the mesh.", "Tunnelling between branches is in the conductivity, and is left out of the shares of the heat and of the medians.", "The heat capacity and the diffusivity too are the vibrations' alone.", "Wavevectors q are in the reciprocal axes of the conventional cell.", "The remaining notes are on the crystal's structure and ground state.", "r²SCAN can choose the wrong magnetic order, or give one to a crystal that really has none."], "caution": "The crystal's structure or ground state is in some doubt; see the notes after the results.", "values": {"conductivity_W_per_m_K": 3.6, "isotopically_pure_conductivity_W_per_m_K": 3.6, "conductivity_in_100_nm_grains_W_per_m_K": 1.9, "frequency_below_which_heat_is_carried_in_100_nm_grains_cm-1": {"50%": 45, "90%": 96}, "percent_of_heat_by_the_lowest_three_branches_in_100_nm_grains": 64, "lattice_thermal_diffusivity_mm2_per_s": 2.1, "isochoric_heat_capacity_MJ_per_m3_K": 1.75, "heat_carriers": {"median_free_path_nm": 91, "median_speed_km_per_s": 2.1, "median_lifetime_ps": 34, "percent_of_heat_capacity_that_carries_half_the_heat": 0.42}, "frequency_below_which_heat_is_carried_cm-1": {"50%": 29, "90%": 81}, "percent_of_heat_by_frequency_cm-1": {"0 to 20": 19, "20 to 30": 31, "30 to 40": 14, "40 to 50": 12, "50 to 60": 5, "60 to 70": 3, "70 to 80": 4, "80 to 90": 5, "90 to 100": 2, "over 100": 4}, "percent_of_heat_by_branch": {"1": 26, "2": 30, "3": 23, "4": 2, "5": 1, "6": 6, "7 to 42": 12}, "modes_that_carry_the_most_heat": [{"branch": 3, "at": "q = (1/9, 1/9, 1/9)", "equivalent_wavevectors": 8, "frequency_cm-1": 27, "speed_km_per_s": 4.5, "lifetime_ps": 74, "percent_of_heat": 11.3}, {"branch": 3, "at": "q = (2/9, 0, 0)", "equivalent_wavevectors": 6, "frequency_cm-1": 28, "speed_km_per_s": 4.1, "lifetime_ps": 63, "percent_of_heat": 5.6}, {"branch": 1, "at": "q = (1/9, 1/9, 1/9)", "equivalent_wavevectors": 8, "frequency_cm-1": 12, "speed_km_per_s": 2.1, "lifetime_ps": 150, "percent_of_heat": 5.0}, {"branch": 2, "at": "q = (1/9, 1/9, 1/9)", "equivalent_wavevectors": 8, "frequency_cm-1": 12, "speed_km_per_s": 2.1, "lifetime_ps": 150, "percent_of_heat": 5.0}, {"branch": 1, "at": "q = (1/3, 1/9, 1/9)", "equivalent_wavevectors": 24, "frequency_cm-1": 25, "speed_km_per_s": 2.3, "lifetime_ps": 51, "percent_of_heat": 4.4}, {"branch": 2, "at": "q = (1/3, 1/9, 1/9)", "equivalent_wavevectors": 24, "frequency_cm-1": 26, "speed_km_per_s": 2.1, "lifetime_ps": 52, "percent_of_heat": 3.6}, {"branch": 1, "at": "q = (2/9, 0, 0)", "equivalent_wavevectors": 6, "frequency_cm-1": 17, "speed_km_per_s": 2.4, "lifetime_ps": 110, "percent_of_heat": 3.5}, {"branch": 2, "at": "q = (2/9, 0, 0)", "equivalent_wavevectors": 6, "frequency_cm-1": 17, "speed_km_per_s": 2.4, "lifetime_ps": 110, "percent_of_heat": 3.5}], "heat_capacity_weighted_anharmonic_linewidth_percent_of_frequency": 3.9, "cubic_forces_at_classical_thermal_displacements_percent_of_harmonic": 27, "four_phonon_percent_of_heat_carrying_phonons_scattering": 14, "tunnelling_percent_of_conductivity": 6}, "structure": {"origin_choice": 2, "cell": {"a": 10.899}, "sites": [["Lu", "16c", 0, 0, 0], ["Mn", "8b", 0.375, 0.375, 0.375], ["S", "32e", 0.2453, 0.2453, 0.2453]], "relaxed_in": "r²SCAN", "starting_structure": "a measured one from the Crystallography Open Database"}, "ground_state": {"method": "r²SCAN", "program": "dft", "energy_above_hull_meV_per_atom": 0, "magnetic_order": "antiferromagnetic"}, "notes_on_the_results": {"notes": ["The forces are those of the antiferromagnetic state that was calculated, at 0 K. Its spins then have less symmetry than the crystal, so the fit averages the force constants over their domains, and misses the harmonic forces by 0.8%. Heat that the spins carry is left out, and so is their scattering of phonons. That scattering would lower the lattice's part, above all where the spins are disordered. In our test at 300 K, MnF₂, MnO and MnTe, and NiO and Fe₂O₃ with a U, came out at 0.7 to 1.4 times their measured conductivities, but Cr₂O₃ at 3.4 times.", "The conductivity would be 15% higher without four-phonon scattering, and unchanged in the relaxation-time approximation.", "Our own correction for the longest sound waves, which phono3py's mesh samples poorly, gives 16% of the conductivity.", "The grains' walls are taken to scatter every phonon. The conductivity in grains includes 0.21 W/(m K) of tunnelling, which was calculated again with the walls' scattering added to the modes' widths.", "Tunnelling isn't calculated again for the mean values without four-phonon scattering and with one isotope of each element, but is held at 0.22 W/(m K).", "By the fitted force constants, the lowest optical mode at Γ is 52 cm⁻¹, with 88% of its kinetic energy on Lu and 12% on S; and the lowest mode of the waves that double the cell, at L, is 41 cm⁻¹, moving the atoms mostly across the wavevector, with 76% of its kinetic energy on Lu and 19% on S. A mode can be low because its atoms are heavy, so these shares needn't show which atom is held most loosely.", "A separate calculation of its harmonic spectrum, by frozen waves, found no imaginary mode at its own wavevectors.", "The remaining notes are on the crystal's structure and ground state.", "Without a U, the gap in r²SCAN of a compound with moments on an open d shell can be several times too narrow."]}, "run_times": {"this_property": ["Drawing of randomly displaced supercells: 1 s on 4 vCPUs (AMD EPYC).", "r²SCAN single point, 26 runs (spin-polarised): from 45 s (84 atoms, 4 k-points) to 4.5 min (140 atoms, 2×2×2 k-mesh) on 16 vCPUs (AMD EPYC), summing to 46 min.", "PBEsol+U single point (28 atoms, 3×3×3 k-mesh, spin-polarised): 25 s on 4 vCPUs (AMD EPYC).", "PBEsol+U single point (28 atoms, 64 k-points, spin-polarised): 18 s on 16 vCPUs (AMD EPYC).", "PBEsol+U relaxation (28 atoms, 3×3×3 k-mesh, spin-polarised, 5 steps): 19 s on 16 vCPUs (AMD EPYC).", "PBEsol+U single point with band energies, 2 runs (28 atoms, 64 k-points, spin-polarised): 20 s (bands at 4 k-points) and 41 s (bands at 42 k-points) on 16 vCPUs (AMD EPYC).", "PBEsol+U DFPT permittivity and Born charges with their ground state (28 atoms, 36 k-points, further k-points of its own for the field's response, spin-polarised): 2.8 min on 16 vCPUs (AMD EPYC).", "phono3py and FourPhonon, phonon Boltzmann transport with three-phonon scattering and randomly sampled four-phonon processes, after a fit of force constants to given forces (14 atoms, 729 three-phonon q-points): 1.8 min on 16 vCPUs (AMD EPYC).", "Together these used 14 vCPU-hours."]}}